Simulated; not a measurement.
{"formula": "Rh2IrPt", "space_group": "P4/mmm", "property": "relaxed structure and formation energy", "method": {"name": "r²SCAN", "program": "dft", "known_error": "On alloys and other crystals with few anions or none in our tests, it missed measured formation enthalpies by 0.05 eV per atom and volumes by 1.5% on average. Its competing phases and elements may have used any of our builds. Put on one zero, their energies agreed within 0.13 meV per atom in nine of ten, but about one magnetic run in fifty ended in another state."}, "notes": ["A learned potential took the relaxation's first steps, and DFT finished it. No distortion of lower symmetry was looked for, except any that an order of spins or orbitals brings, so the crystal may be unstable against one.", "The values with spin–orbit coupling rest on a further run, with no atom moved. All the others leave it out.", "The hull is built from a list of measured and predicted phases of these elements, in the same method. Most of those were relaxed by a learned potential and then loosely by DFT, which in a few left the potential's cell as it was.", "In our tests the cohesive energies of 22 transition metals missed by 0.4 eV per atom on average, and a compound carries its elements' errors in proportion.", "The states at the Fermi level are averaged over about 0.1 eV.", "The formation energy is relative to fcc Rh, fcc Ir and fcc Pt.", "Our list of phases has no other structure of this formula, so none was compared."], "values": {"formation_energy_eV_per_atom": -0.05, "energy_above_hull_meV_per_atom": 0, "cohesive_energy_eV_per_atom": 5.97, "band_gap_eV": 0.0, "states_at_fermi_level_per_eV_per_atom": 1.02, "unenhanced_sommerfeld_coefficient_mJ_per_K2_per_mol_of_atoms": 2.4, "density_g_per_cm3": 17.31, "volume_Å3_per_atom": 14.23, "magnetic_order": "none", "formation_energy_with_spin_orbit_eV_per_atom": -0.057, "band_gap_with_spin_orbit_eV": 0.0, "states_at_fermi_level_with_spin_orbit_per_eV_per_atom": 1.06, "dimensions_of_bonding": 3, "is_polar": false, "nearest_neighbours_Å": {"Rh–Ir": 2.67, "Pt–Pt": 2.71}, "neighbours": {"Rh": "4 Ir at 2.67 Å, 4 Rh at 2.71 Å and 4 Pt at 2.78 Å [cuboctahedron]", "Ir": "8 Rh at 2.67 Å and 4 Ir at 2.71 Å [cuboctahedron]", "Pt": "4 Pt at 2.71 Å and 8 Rh at 2.78 Å [cuboctahedron]"}, "shortest_distances_of_other_pairs_Å": {"Ir–Pt": 3.87}, "lowest_mixture_of_other_formulas": [{"formula": "Rh7Ir3Pt2", "space_group": "Pmmm", "share_of_atoms": 0.724, "formation_energy_eV_per_atom": -0.037, "structure_is_from": "our own calculations"}, {"formula": "RhPt3", "space_group": "I4/mmm", "share_of_atoms": 0.172, "formation_energy_eV_per_atom": -0.025, "structure_is_from": "the Materials Project"}, {"formula": "RhIr2", "space_group": "Immm", "share_of_atoms": 0.103, "formation_energy_eV_per_atom": -0.027, "structure_is_from": "Alexandria"}], "energy_above_that_mixture_meV_per_atom": -16}, "structure": {"cell": {"a": 2.713, "c": 7.73}, "sites": [["Rh", "2g", 0, 0, 0.2405], ["Ir", "1c", 0.5, 0.5, 0], ["Pt", "1d", 0.5, 0.5, 0.5]], "relaxed_in": "r²SCAN", "before_relaxation": {"source": "a calculated one from the Alexandria database", "space_group": "P4/mmm", "cell": {"a": 2.738, "c": 7.801}, "sites": [["Rh", "2g", 0, 0, 0.2404], ["Ir", "1c", 0.5, 0.5, 0], ["Pt", "1d", 0.5, 0.5, 0.5]]}}, "notes_on_the_results": {"notes": ["The relaxed crystal is itself among the listed phases, one from our own calculations.", "No lower state came from starting with parallel or opposed spins."]}, "run_times": {"relaxation_and_ground_state": ["The learned potential PET-MAD, first guess at the structure, which DFT may not use (4 atoms): 16 s on 4 vCPUs (AMD EPYC).", "r²SCAN single point, 18 runs: from 6 s (4 atoms, 588 k-points, light settings) to 19 s (8 atoms, 300 k-points, spin-polarised, light settings) on 4 vCPUs (AMD EPYC), summing to 3.0 min.", "r²SCAN relaxation (4 atoms, 726 k-points, 6 steps): 9 s on 4 vCPUs (AMD EPYC).", "r²SCAN relaxation (4 atoms, 3,468 k-points, 5 steps): 13 s on 16 vCPUs (AMD EPYC).", "r²SCAN single point with band energies (4 atoms, 768 k-points, bands at 333 k-points): 11 s on 4 vCPUs (AMD EPYC).", "r²SCAN single point with density of states (4 atoms, 2,250 k-points): 12 s on 4 vCPUs (AMD EPYC).", "r²SCAN+SOC single point with density of states (4 atoms, 2,250 k-points): 16 s on 16 vCPUs (AMD EPYC).", "Together these used 23 vCPU-minutes."]}}